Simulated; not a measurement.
{"step": "Rh(CH2CHCH2)* → Rh(CH2CCH2)* + H*", "face": "MnP-type RhSi(011)", "about": "Part of a network of reactions for the thermal atomic layer deposition of RhSi on itself. The slab was cut from the crystal at rev-vdW-DF2's lattice (a = 5.570, b = 3.107, c = 6.393 Å), and is 7.0 Å thick, with its lowest 50% of atoms held and Si outermost. In rev-vdW-DF2 it had the lowest surface energy of 38 endings of 9 low-index faces that aren't polar, each in its smallest cell, at chemical potentials midway between those of the film's equilibria with its two neighbouring solids. In rev-vdW-DF2's tests of this slab with Cl, CO and an adatom, a finer k-mesh than the energies' moved an energy of adsorption by up to 0.02 eV (1.2%), and more held layers by 0.05 eV (3.8%), where the percentages are of those energies' mean size. The film is taken to be this form of the crystal, though it may grow in another, or be amorphous.", "method": "Plane-wave PAW DFT in our DFT code. rev-vdW-DF2 made the structures and vibrations, from starts that learned potentials proposed, and r²SCAN+rVV10, optB88-vdW and RPBE are single points on those structures. optB88-vdW is close kin to rev-vdW-DF2, so their agreement shows little, and RPBE has no dispersion, so it binds large fragments too weakly. A star marks what is adsorbed. Each fragment is alone in its cell on a clean face, where a film that grows is crowded and rough. Energies are electronic, with no zero-point energy unless they say so. The slab is Rh48Si48, with its lowest 48 atoms held, in a cell of 1.58 nm² by 25 Å, with a dipole correction. Its k-mesh is 2×2 shifted for structures and 2×2 shifted for energies, which are extrapolated from a Gaussian smearing of 0.2 eV. Each energy had a search for lower electronic states. rev-vdW-DF2's also tested for a magnet, and the other methods have spin only where it found one. Wavenumbers are with the slab held still, so by the reduced mass the stretch of a bond to one of its atoms is too low, by up to about half where that atom is much the lighter. Reactants and products are each at their lowest found, and apart, from runs that aren't among those timed here. Atoms count as bonded within 1.22 times the sum of their covalent radii plus 0.1 Å, and hollows of different stacking aren't told apart.", "search": "The learned potential PET-MAD began 18 scans and 40 guesses with the bonds half made, and refined the lowest, which it also tried at 24 other places. Another learned potential climbed from 32 copies of the lowest tops. DFT tried 4 of the lowest paths, and a lower one may exist. Moves between sites and conformers are taken to be faster than the step. One calculator jumped between all these structures, which is the likely cause of any warning on its trajectory's energy.", "known_errors": ["Against 15 barriers of small molecules on Ru, Rh, Ir and NiAl, derived from measurements (three are those of functionals that match molecular beams, one of them RPBE), the mean absolute error was 0.41 eV (46% of the mean size) in rev-vdW-DF2, 0.50 (55%) in r²SCAN+rVV10, 0.35 (39%) in optB88-vdW and 0.16 (18%) in RPBE. On average rev-vdW-DF2 put the 7 from the gas 0.56 eV (77%) too low, the 5 splittings on the surface 0.29 eV (31%) too low and the 3 recombinations 0.28 eV (22%) too high. In rev-vdW-DF2, 29 differences between them of over 0.2 eV (0.87 on average) were 58% off, and 86% had the right sign. So rev-vdW-DF2 missed our pass mark (0.2 eV and 25%, with differences under 50% off and 85% right in sign). RPBE met it. Trends between faces are barely tested. No measured case had a halogen, a precursor or a large ligand, or was on Mo or a silicide.", "In all 26 whole reactions that were checked against tabulated enthalpies (of metal halides, carbonyls and RuO₄), all four methods put the way from the gaseous precursor to the film too far uphill, by a mean 1.6 to 1.9 eV a molecule (47% to 57% of the mean size). Their spread doesn't show this error, and how it's shared among the steps is unknown.", "A random 162 steps were searched again on PET-MAD alone, about three times as hard and from another seed. In rev-vdW-DF2 its top was over 0.1 eV lower (about 14% of a typical barrier) in 24, and that much higher in 11. Only 10 of the lower ones were converged saddles that lead to the products, and those were at most 0.5 eV lower.", "As a test of the program alone, VASP made r²SCAN+rVV10 single points on the same structures for 1099 steps of smaller fragments without spin. Its barriers differed from our DFT code's by a mean 0.004 eV (0.6% of their mean size), and by at most 0.03."], "outcome": "The top is a saddle that was converged on DFT's forces, with a negative curvature along its mode. DFT relaxations from its two sides gave the structures before and after it. Those could stop at 0.05 eV/Å, so either may be a shelf and no true minimum.", "top_above_the_reactants_eV": {"rev-vdW-DF2": 1.5, "r²SCAN+rVV10": 1.61, "optB88-vdW": 1.53, "RPBE": 1.41, "range": "0.20 eV, 13% of their mean size (0.11 eV without RPBE)"}, "reaction_energy_eV": {"rev-vdW-DF2": 0.67, "r²SCAN+rVV10": 0.66, "optB88-vdW": 0.66, "RPBE": 0.92, "range": "0.26 eV, 36% of their mean size (0.01 eV without RPBE)", "signs": "agree"}, "rates": {"about": "By transition-state theory, at kT/h over the highest in free energy of the top and the two sides, with no tunnelling, diffusion or count of equivalent paths. Where two fragments meet, a constant is per site, and is to be multiplied by both coverages. The adsorbate's atoms vibrate harmonically on a rigid slab, with imaginary modes and those under 50 cm⁻¹ raised to that, which understates the entropy of what is loosely bound.", "°C": [200, 300, 400], "forward": {"rev-vdW-DF2_zero_point_change_to_the_top_eV": -0.18, "rev-vdW-DF2_prefactor_over_the_top_at_300_°C_per_s": "3.8e+13", "log10_rate_constant_per_s": {"rev-vdW-DF2": [-0.6, 2.0, 3.8], "r²SCAN+rVV10": [-1.7, 1.1, 3.0], "optB88-vdW": [-0.9, 1.7, 3.6], "RPBE": [0.4, 2.8, 4.5], "range": [2.1, 1.7, 1.5], "range_without_RPBE": [1.1, 0.9, 0.8]}}, "backward": {"rev-vdW-DF2_zero_point_change_to_the_top_eV": -0.05, "rev-vdW-DF2_prefactor_over_the_top_at_300_°C_per_s": "5.8e+14", "log10_rate_constant_per_s": {"rev-vdW-DF2": [6.3, 7.9, 9.0], "r²SCAN+rVV10": [5.0, 6.8, 8.1], "optB88-vdW": [5.8, 7.5, 8.7], "RPBE": [9.9, 10.9, 11.5], "range": [4.9, 4.1, 3.4], "range_without_RPBE": [1.3, 1.1, 0.9]}}}, "in_rev-vdW-DF2": {"apart": {"Rh(CH2CHCH2)*": "Rh to 4 Rh and 2 Si", "Rh(CH2CCH2)*": "Rh to 4 Rh and 2 Si; C to 1 Si; C to 1 Rh and 1 Si", "H*": "H to 1 Si"}, "along_the_path": {"before": {"eV_against_the_top_on_the_structures_mesh": -1.4, "parting_C5–H6_Å": 1.09, "bonded": "Rh to 4 Rh and 2 Si"}, "top": {"eV_against_the_top_on_the_structures_mesh": 0.0, "parting_C5–H6_Å": 1.62, "bonded": "Rh to 4 Rh and 2 Si"}, "after": {"eV_against_the_top_on_the_structures_mesh": -0.3, "parting_C5–H6_Å": 2.59, "bonded": "Rh to 4 Rh and 2 Si; H to 1 Rh"}}, "at_the_top": {"bonds_to_the_slab_Å": {"Rh1–Si(s)": [2.25, 2.47], "Rh1–Rh(s)": [2.78, 2.79, 2.96, 2.96]}, "own_bonds_Å": {"C2–H3": 1.09, "C2–H4": 1.09, "Rh1–C5": 2.09, "C2–C5": 1.33, "Rh1–H6": 1.61, "Rh1–C7": 2.13, "C5–C7": 1.41, "C7–H8": 1.09, "C7–H9": 1.09}, "bader_charge_e": -0.41, "bader_charges_e": {"Rh1": -0.3, "C2": 0.02, "H3": 0.04, "H4": 0.04, "C5": -0.2, "H6": -0.01, "C7": -0.09, "H8": 0.04, "H9": 0.05}, "work_function_eV": {"clean": 4.84, "with_it": 4.67}, "d_band_centre_of_the_bonded_atoms_when_clean_eV": -2.06, "largest_move_of_a_slab_atom_Å": 0.19, "wavenumbers_cm-1": "678i 42 49 85 112 140 176 290 383 416 487 507 584 722 849 861 968 997 1056 1384 1418 1707 1968 2998 3040 3075 3126", "structure_Å": "Rh1 0.00 0.00 1.01; C2 0.10 1.35 3.95; H3 0.46 2.34 3.67; H4 -0.17 1.18 4.99; C5 -0.01 0.36 3.07; H6 1.02 0.84 1.92; C7 -0.48 -0.96 2.85; H8 0.19 -1.81 3.00; H9 -1.54 -1.17 2.98; Si(s) 0.09 -0.04 -1.46; Rh(s) 0.24 2.34 -0.79; Rh(s) 0.77 -2.26 -0.74; Rh(s) -1.91 -1.26 -0.58; Rh(s) 2.35 0.36 -0.46; Si(s) -1.74 1.16 0.18"}}, "run_times": ["a search for a fragment's poses with the learned potential PET-MAD (105 atoms): 598 s on 16 vCPUs (AMD EPYC).", "a search for a step's saddles with the learned potential PET-MAD (105 atoms): 1,033 s on 16 vCPUs (Intel Xeon).", "rev-vdW-DF2 search for a saddle and its ends in our DFT code, with the learned potential PET-MAD choosing the steps, 2 runs (105 atoms): 879 to 2,460 s each on 16 vCPUs (AMD EPYC, Intel Xeon).", "rev-vdW-DF2 relaxation of a slab in our DFT code (96 atoms): 34 s on 16 vCPUs (AMD EPYC).", "rev-vdW-DF2 single point on a slab in our DFT code, with a search for lower electronic states, 3 runs (96 to 105 atoms): 30 to 363 s each on 16 vCPUs (AMD EPYC).", "r²SCAN+rVV10 single point on a slab in our DFT code, with a search for lower electronic states, 2 runs (96 to 105 atoms): 138 to 508 s each on 16 vCPUs (AMD EPYC, Intel Xeon).", "optB88-vdW single point on a slab in our DFT code, with a search for lower electronic states, 2 runs (96 to 105 atoms): 26 to 128 s each on 16 vCPUs (AMD EPYC, Intel Xeon).", "RPBE single point on a slab in our DFT code, with a search for lower electronic states, 2 runs (96 to 105 atoms): 19 to 65 s each on 16 vCPUs (AMD EPYC, Intel Xeon).", "searches for saddles and their ends with a learned potential, and not DFT (105 atoms): 31 s on one shared H100.", "rev-vdW-DF2 force constants of an adsorbate by finite differences in our DFT code, 2 runs (105 atoms): 620 to 672 s each on 16 vCPUs (AMD EPYC)."]}